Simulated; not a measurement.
{"formula": "K2Ag2ThS4", "space_group": "C2/m", "property": "orbital make-up of the electronic states", "method": {"name": "r²SCAN+rVV10, with Löwdin's projections of the states", "program": "our DFT code", "known_error": "In our tests on 61 crystals, our DFT code and VASP agreed within 0.05 eV on a centre and 1 point on a share nine times in ten, but another choice of orbitals often changes a share by 10 to 60% of itself, and typically moves a centre by 0.1 eV, or by 0.3 for an early metal's d and 0.7 for a metal's p."}, "notes": ["Our DFT code projects the states on free atoms' orbitals, made orthogonal by Löwdin's method, and our own script averages over energy, so counts and shares are approximate.", "A shell's centre is the mean energy of the middle 80% of its filled states, over all its element's atoms, and its marks are the means around their 10% and 90% points. Its count includes its share of the bonds, so a formally empty shell has one too.", "Energies are from the valence-band top, and states are counted down to −12 eV, or −17 for K 3p, Th 6d and S 3p. A shell may have gaps between its marks, so its centre is a mean and needn't be a level. Weight in a distant band can pull a mark far out, and the centre too.", "The shares of the highest filled and the lowest empty state are means over any states that are degenerate with them. Those within 0.3 eV can differ, since a flatter band nearby can outweigh that state.", "In reality the 5f states of Th are much changed by spin–orbit coupling and by correlation, which are left out, so their figures are only a rough guide.", "The rest of the states lies in shells that aren't named, such as most elements' outer s, or in no orbital, as between the atoms. Most metals' empty p shells aren't projected on, so their neighbours' counts and shares take in part of that weight.", "The d shell of Th is wide enough to take in part of the neighbours' states, so its weight in the filled states can be too high.", "The f shell of Th is empty in the free atom, so its count is mixed in from other states, and its weight in the filled states depends much on the projection.", "r²SCAN puts the empty f levels of Th too low, so their share of the lowest empty states can be too high.", "These states are calculated without spin–orbit coupling, which would split Th 5f and Th 6d.", "The remaining notes are on the crystal's structure and ground state.", "r²SCAN+rVV10 puts Cu's and Ag's filled d levels too high, so such a compound's gap is typically 0.6 to 1.1 eV too narrow, and can close."], "structure": {"cell": {"a": 14.988, "b": 4.145, "c": 7.647, "beta": 110.86}, "sites": [["K", "4i", 0.1367, 0, 0.5679], ["Ag", "4i", 0.318, 0, 0.0137], ["Th", "2a", 0, 0, 0], ["S", "4i", 0.1972, 0, 0.201], ["S", "4i", 0.489, 0, 0.2426]], "relaxed_in": "r²SCAN+rVV10", "starting_structure": "a calculated one, made by putting other elements into a structure from the Materials Project or the Crystallography Open Database and relaxing it with the learned potential PET-OMat"}, "values": {"filled_shells": {"K 3p": {"electrons_per_atom": 6.0, "centre_eV": -13.7, "lower_mark_eV": -13.8, "upper_mark_eV": -13.5}, "Ag 4d": {"electrons_per_atom": 9.8, "centre_eV": -3.72, "lower_mark_eV": -4.7, "upper_mark_eV": -1.6}, "Th 6d": {"electrons_per_atom": 2.3, "centre_eV": null, "lower_mark_eV": null, "upper_mark_eV": -1.6}, "Th 5f": {"electrons_per_atom": 0.7, "centre_eV": -1.67, "lower_mark_eV": -4.9, "upper_mark_eV": -0.7}, "S 3p": {"electrons_per_atom": 4.9, "centre_eV": -2.4, "lower_mark_eV": -4.4, "upper_mark_eV": -0.8}}, "shares_within_0.3_eV_of_the_valence_band_top_percent": {"S 3p": 68, "Ag 4d": 25, "Th 6d": 3, "Th 5f": 2, "the rest": 2}, "shares_within_0.3_eV_of_the_conduction_band_bottom_percent": {"Th 6d": 64, "S 3p": 11, "Th 5f": 5, "Ag 4d": 1, "the rest": 18}, "shares_of_the_highest_filled_state_percent": {"S 3p": 71, "Ag 4d": 24, "Th 5f": 4, "the rest": 1}, "shares_of_the_lowest_empty_state_percent": {"Th 6d": 57, "S 3p": 10, "Ag 4d": 1, "the rest": 31}}, "ground_state": {"method": "r²SCAN+rVV10", "program": "our DFT code", "energy_above_hull_meV_per_atom": 0, "magnetic_order": "none"}, "notes_on_the_results": {"notes": ["Part of Th 6d lies far down, among the s bands, which pull its lower mark down to −12.3 eV, and can pull its centre too, which comes out at −4.08 eV, so neither is given as a value.", "The highest energy at which K 3p holds most of the states is −13.56 eV, and the next band begins 0.70 eV above that."]}, "run_times": {"this_property": ["Our DFT code, r²SCAN+rVV10 single point with density of states (9 atoms, 196 k-points, 1,568-point k-mesh for the density of states): 23 s on 16 vCPUs (AMD EPYC)."]}}